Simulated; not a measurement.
{"formula": "RbHg2F8", "space_group": "C2/m", "property": "relaxed structure and formation energy", "method": {"name": "r²SCAN+rVV10", "program": "our DFT code", "known_error": "On layered crystals in our tests, it missed measured formation enthalpies by 0.08 eV per atom and volumes by 1.9% on average; but in 131 F-rich crystals, r²SCAN+rVV10, mostly without a U, made every volume smaller than the measured one, by 6% on average. Its competing phases and elements may have used any of our builds. Put on one zero, their energies agreed within 0.13 meV per atom in nine of ten, but about one magnetic run in fifty ended in another state."}, "notes": ["The values with spin–orbit coupling rest on a further run, with no atom moved and the spins started along c. All the others leave it out. In our tests on six compounds, our DFT code and VASP differed by 0.01 eV per atom on average in the coupling's effect on the formation energy.", "The hull is built from a list of measured and predicted phases of these elements, in the same method. Most of those were relaxed by a learned potential and then loosely by DFT, which in a few left the potential's cell as it was.", "The states at the Fermi level are averaged over about 0.1 eV.", "A label such as F1 counts that element's sites, in the structure's order.", "The formation energy is relative to bcc Rb, solid Hg and F₂ molecules.", "Without a U, r²SCAN+rVV10 can turn an insulating oxide or halide with moments into a metal.", "r²SCAN+rVV10 can give a metal moments that are too large, or that the real one lacks, and can choose the wrong order."], "caution": "Some of these results are doubtful; see the notes after them.", "values": {"formation_energy_eV_per_atom": -1.512, "energy_above_hull_meV_per_atom": 69, "cohesive_energy_eV_per_atom": 2.37, "band_gap_eV": 0.0, "states_at_fermi_level_per_eV_per_atom": 0.77, "unenhanced_sommerfeld_coefficient_mJ_per_K2_per_mol_of_atoms": 1.82, "density_g_per_cm3": 5.21, "volume_Å3_per_atom": 18.51, "magnetic_order": "ferromagnetic", "kind_of_order_is_decided_in_this_method": false, "net_moment_μB_per_formula_unit": 1.0, "formation_energy_with_spin_orbit_eV_per_atom": -1.53, "band_gap_with_spin_orbit_eV": 0.0, "states_at_fermi_level_with_spin_orbit_per_eV_per_atom": 0.78, "dimensions_of_bonding": 3, "is_polar": false, "nearest_neighbours_Å": {"Hg–F": 1.96, "Rb–F": 2.74}, "neighbours": {"Rb": "8 F (2 at 2.74, 4 at 2.79 and 2 at 3.19 Å)", "Hg": "6 F (4 at 1.96 to 2.03 and 2 at 2.57 to 2.62 Å) [HgF₄ square]", "F1": "1 Hg at 1.97 Å and 2 Rb at 2.74 and 3.19 Å", "F2": "3 Hg (1 at 2.03, 1 at 2.57 and 1 at 2.62 Å)", "F3": "1 Hg at 1.96 Å and 1 Rb at 2.79 Å"}, "shortest_distances_of_other_pairs_Å": {"Hg–Hg": 3.61}, "lowest_mixture_of_other_formulas": [{"formula": "RbHgF4", "space_group": "C2/c", "share_of_atoms": 0.545, "formation_energy_eV_per_atom": -1.952, "structure_is_from": "Alexandria"}, {"formula": "HgF4", "space_group": "P2_1/c", "share_of_atoms": 0.455, "formation_energy_eV_per_atom": -1.107, "structure_is_from": "our own calculations"}], "energy_above_that_mixture_meV_per_atom": 57}, "structure": {"cell": {"a": 10.035, "b": 8.284, "c": 5.016, "beta": 102.4}, "sites": [["Rb", "2a", 0, 0, 0], ["Hg", "4i", 0.3626, 0, 0.7012], ["F", "4i", 0.1612, 0, 0.6228], ["F", "4i", 0.4309, 0, 0.2256], ["F", "8j", 0.1342, 0.2636, 0.2827]], "relaxed_in": "r²SCAN+rVV10", "before_relaxation": {"source": "a calculated one from the Alexandria database", "space_group": "C2/m", "cell": {"a": 10.925, "b": 8.319, "c": 5.177, "beta": 98.06}, "sites": [["Rb", "2a", 0, 0, 0], ["Hg", "4i", 0.3703, 0, 0.7183], ["F", "4i", 0.1841, 0, 0.676], ["F", "4i", 0.4389, 0, 0.235], ["F", "8j", 0.1287, 0.2585, 0.2757]]}}, "notes_on_the_results": {"notes": ["DFT reaches this structure both by itself and after a learned potential has taken the relaxation's first steps. No distortion of lower symmetry was looked for, except any that an order of spins or orbitals brings, so the crystal may be unstable against one.", "Through its 6 F, Hg shares edges with 2 Hg, and corners with 2 Hg (Hg–F–Hg 150°). That count leaves out Rb.", "The crystal's strongest bonds, judged by their lengths, formed layers before its relaxation, and now form a three-dimensional network. A bond that joins them, Rb–F, has shortened from 3.78 to 3.19 Å.", "The crystal lies 69 meV per atom above another structure of this formula, one built by analogy with a form of RbCe₂F₈, in space group P-1. That structure has a formation energy of −1.581 eV per atom and 15.2 Å³ per atom, and is listed with 11 atoms in its primitive cell. On its own mesh of k-points, that structure's gap is zero in r²SCAN+rVV10 (a full calculation may find another magnetic order, and a gap that differs by about 1 eV).", "The magnetic order is undecided, since the lowest states are too close to rank with confidence.", "Any gap is under 0.05 eV. Its Fermi level lies about 0.2 eV above a gap of about 1.2 eV, with 1 electron between them for every 11 atoms."]}, "run_times": {"relaxation_and_ground_state": ["The learned potential PET-MAD, first guess at the structure, which DFT may not use (11 atoms): 14 s on 4 vCPUs (AMD EPYC).", "Our DFT code, r²SCAN+rVV10 single point, 3 runs (11 atoms): from 11 s (48 k-points, spin-polarised) to 22 s (90 k-points, light settings) on 4 vCPUs (Intel Xeon), summing to 45 s.", "Our DFT code, r²SCAN+rVV10 single point, 23 runs (spin-polarised): from 4 s (11 atoms, 108 k-points, light settings) to 34 s (22 atoms, 240 k-points) on 16 vCPUs, summing to 5.4 min.", "Our DFT code, r²SCAN+rVV10 relaxation, 6 runs (spin-polarised): from 7 s (11 atoms, 80 k-points, 2 steps) to 51 s (22 atoms, 245 k-points, 2 steps) on 16 vCPUs, summing to 3.2 min.", "Our DFT code, r²SCAN+rVV10 single point with band energies, 2 runs (11 atoms, 480 k-points, spin-polarised): 20 s (bands at 326 k-points) and 37 s (bands at 45 k-points) on 16 vCPUs (AMD EPYC).", "Our DFT code, r²SCAN+rVV10 single point with density of states (11 atoms, 90 k-points, 720-point k-mesh for the density of states, spin-polarised): 32 s on 16 vCPUs (Intel Xeon).", "Our DFT code, r²SCAN+rVV10+SOC single point with density of states (11 atoms, 90 k-points, 720-point k-mesh for the density of states): 2.2 min on 16 vCPUs (Intel Xeon).", "Together these used 3.4 vCPU-hours."]}}